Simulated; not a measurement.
{"material": "Al0.67Sc0.33N with B on 2.08% of the cation sites, stress-free", "wanted": "its permittivity, stiffness and piezoelectric constants", "series": ["Wurtzites with 1 B on cation sites, in a cell of 48 formula units, stress-free: the host changes", "Al0.67Sc0.33N with 1 X on cation sites, in a cell of 48 formula units, stress-free: the element X changes", "Al0.67Sc0.33N with n B on cation sites, in a cell of 48 formula units, stress-free: the number n changes"], "method": "Plane-wave PAW DFT in our DFT code, at 0 K, in a neutral periodic cell of 48 formula units, Al31Sc16BN48, with a smooth cutoff centred at 570 eV (510 in HSE06). Structures were searched with the learned potential PET-MAD, and relaxed on the forces of r²SCAN+rVV10. The cations are in one fixed quasi-random arrangement. The cell's a and c are relaxed, and it keeps its hexagonal shape. Values in r²SCAN, PBEsol, LDA and HSE06 are each relaxed again in that functional, on its own lattice. Gaps are between the last filled and the first empty level on four k-points that include Γ, after a search for lower electronic states. Optical permittivities and Born charges are by perturbation theory, on k-points that our DFT code refines. The ions' harmonic response, the stiffness and the Berry phases are by finite differences on the k-point (¼, ¼, ¼), and in HSE06 on those four points.", "definitions": "Permittivities are relative and at fixed strain, stiffnesses are at fixed field, and piezoelectric constants are the proper ones. All are those of one domain, with no part from moving walls, hopping defects or a change of phase. Axis 3 is c, from a cation to the anion that it bonds along c, and the tensors are averaged about it. d33f = e33/C33 and e31f = e31 − e33·C13/C33 are a clamped film's, kt² = e33²/(e33² + ε₀·ε33·C33), and the sound speed is the longitudinal one at open circuit. The effective polar frequency is that at which one vibration with all the Born charges' strength would give the ions' part of the permittivity. The shifts are means along axis 3, for a field or a strain along it, and linearity is tested only there. Coordinations are Hoppe's effective ones.", "known_errors": ["Mean errors of r²SCAN+rVV10 against measurements at room temperature, with marks that were set beforehand: undoped wurtzites' stiffness, 5% on 15 values (mark 10%); undoped wurtzites' piezoelectric constants, 17% on 6 values (mark 20%); undoped wurtzites' static permittivity, 8% on 5 values (mark 15%); AlScN's stiffness, 5% on 14 values (mark 10%) and 8% on 6 changes with doping (mark 50%); AlScN's piezoelectric constants e, 10% on 11 values (mark 20%) and 22% on 2 changes with doping (mark 50%); AlScN's piezoelectric constants d, 13% on 7 values (mark 30%); d33 in wurtzite alloys other than AlScN, 57% on 4 values (mark 30%), which misses; their gain in d33, 37% on 6 changes with doping (mark 50%); AlN alloys' coupling, 36% on 7 values (mark 30%) and 65% on 2 changes with doping (mark 50%), which misses; AlN alloys' sound speed, 6% on 5 values (mark 7%) and 20% on 3 changes with doping (mark 50%); AlN alloys' static permittivity, 19% on 8 values (mark 20%); wurtzites' optical permittivity, 12% on 11 values (mark 10%) and 37% on 5 changes with doping (mark 50%), which misses.", "For AlN and its alloys alone, the sizes were off by these amounts: static permittivity −35 to +15% (9 values); constants e −13 to +24% (14 values); constants d −22 to +28% (9 values); coupling −4 to +94% (7 values); stiffness −16 to +14% (19 values); optical permittivity −6 to −3% (3 values).", "Most alloys' measured values are films' or resonators', and laboratories differ by up to about half, so that error may not all be the method's. Strained films, GaN's piezoelectric constants and hosts other than AlN, GaN and ZnO weren't checked against measurements.", "Against denser k-meshes, in three alloys, the semilocal permittivities, stiffnesses and e33 moved by 0.2% at most, and the shears' e by under 2%.", "In 8 polar cells VASP, along our DFT code's patterns of shifts, differed on average by 12.6% in the ions' part of ε33, 1.2% in e33 and 0.3% in C33.", "In 12 nitride alloys, the standard deviation between two or three quasi-random arrangements was 0 to 8% in e33, 1 to 12% in d33f and 0 to 5% in ε33."], "phases": {"wurtzite": {"static_permittivity_33": {"r²SCAN+rVV10": 13.72, "r²SCAN": 13.73, "PBEsol": 14.8, "LDA": 14.6, "HSE06": 13.6}, "static_permittivity_11": {"r²SCAN+rVV10": 9.55, "r²SCAN": 9.59, "PBEsol": 10.13, "LDA": 9.95, "HSE06": 9.34}, "optical_permittivity_33": {"r²SCAN+rVV10": 5.26, "r²SCAN": 5.23, "PBEsol": 5.77, "LDA": 5.72, "HSE06": 4.99}, "optical_permittivity_11": {"r²SCAN+rVV10": 5.0, "r²SCAN": 4.98, "PBEsol": 5.44, "LDA": 5.4, "HSE06": 4.76}, "e33_C_per_m2": {"r²SCAN+rVV10": 2.67, "r²SCAN": 2.59, "PBEsol": 2.84, "LDA": 2.99, "HSE06": 2.7}, "e31_C_per_m2": {"r²SCAN+rVV10": -0.76, "r²SCAN": -0.72, "PBEsol": -0.79, "LDA": -0.84, "HSE06": -0.75}, "e15_C_per_m2": {"r²SCAN+rVV10": -0.24, "r²SCAN": -0.23, "PBEsol": -0.25, "LDA": -0.26, "HSE06": -0.23}, "d33_pm_per_V": {"r²SCAN+rVV10": 24.1, "r²SCAN": 22.3, "PBEsol": 31.9, "LDA": 34.6, "HSE06": 24.6}, "d31_pm_per_V": {"r²SCAN+rVV10": -8.7, "r²SCAN": -8.1, "PBEsol": -11.5, "LDA": -12.4, "HSE06": -8.8}, "d15_pm_per_V": {"r²SCAN+rVV10": -2.4, "r²SCAN": -2.2, "PBEsol": -2.5, "LDA": -2.5, "HSE06": -2.2}, "d33f_pm_per_V": {"r²SCAN+rVV10": 12.86, "r²SCAN": 12.29, "PBEsol": 15.44, "LDA": 15.95, "HSE06": 13.14}, "e31f_C_per_m2": {"r²SCAN+rVV10": -2.49, "r²SCAN": -2.33, "PBEsol": -2.84, "LDA": -3.09, "HSE06": -2.51}, "thickness_coupling_kt2_percent": {"r²SCAN+rVV10": 22.1, "r²SCAN": 20.7, "PBEsol": 25.1, "LDA": 27.0, "HSE06": 22.8}, "C33_GPa": {"r²SCAN+rVV10": 208, "r²SCAN": 210, "PBEsol": 184, "LDA": 188, "HSE06": 205}, "C11_GPa": {"r²SCAN+rVV10": 308, "r²SCAN": 307, "PBEsol": 291, "LDA": 305, "HSE06": 310}, "C12_GPa": {"r²SCAN+rVV10": 150, "r²SCAN": 146, "PBEsol": 147, "LDA": 157, "HSE06": 148}, "C13_GPa": {"r²SCAN+rVV10": 134, "r²SCAN": 131, "PBEsol": 132, "LDA": 141, "HSE06": 134}, "C44_GPa": {"r²SCAN+rVV10": 104, "r²SCAN": 103, "PBEsol": 98, "LDA": 103, "HSE06": 106}, "sound_speed_along_c_km_per_s": {"r²SCAN+rVV10": 8.87, "r²SCAN": 8.87, "PBEsol": 8.52, "LDA": 8.6, "HSE06": 8.86}, "gap_eV": {"r²SCAN+rVV10": 3.25, "r²SCAN": 3.27, "PBEsol": 2.84, "LDA": 2.81, "HSE06": 4.14}, "lattice_constants_A": {"r²SCAN+rVV10": [3.262, 4.958], "r²SCAN": [3.265, 4.977], "PBEsol": [3.269, 4.936], "LDA": [3.246, 4.881], "HSE06": [3.264, 4.956]}, "what_explains_them_in_r²SCAN+rVV10": {"c_over_a": 1.52, "mean_u": 0.3963, "least_and_most_buckling_of_a_column_A": [0.3, 0.81], "volume_per_cation_site_A3": 22.85, "density_g_per_cm3": 3.389, "by_element": {"Al": {"coordination": 4.0, "bond_A": 1.905, "bader_charge_e": 2.49, "born_charge_11_33_e": [2.64, 2.79], "shift_against_N_pm_per_MV_per_cm": 0.28, "shift_against_N_pm_per_percent_of_strain": 1.08}, "Sc": {"coordination": 4.0, "bond_A": 2.078, "bader_charge_e": 1.88, "born_charge_11_33_e": [3.01, 3.26], "shift_against_N_pm_per_MV_per_cm": 0.49, "shift_against_N_pm_per_percent_of_strain": 2.36}, "B": {"coordination": 3.0, "bond_A": 1.518, "bader_charge_e": 2.24, "born_charge_11_33_e": [2.28, 2.73], "shift_against_N_pm_per_MV_per_cm": 0.25, "shift_against_N_pm_per_percent_of_strain": 0.96}, "N": {"coordination": 3.6, "bond_A": 1.916, "bader_charge_e": -2.28, "born_charge_11_33_e": [-2.75, -2.94]}}, "largest_shear_stress_that_the_held_shape_leaves_GPa": 1.3, "effective_polar_frequency_11_33_per_cm": [613, 480], "ions'_part_of_the_permittivity_33": {"linear": 8.46, "between fields of ±1 MV/cm": 8.45}, "with_the_ions_clamped": {"e33_C_per_m2": -0.49, "C33_GPa": 369}, "ions'_part_of_e33_C_per_m2": {"linear": 3.16, "between strains of ±0.5%": 3.17}}}}, "changes": {"from": "AlN with Sc on 33.3% of the cation sites, stress-free", "the wurtzite phase's static permittivity along c": {"r²SCAN+rVV10": 0.79, "r²SCAN": 0.84, "PBEsol": 0.89, "LDA": 0.84, "HSE06": 0.82, "methods_agree_on_the_sign": "yes"}, "the wurtzite phase's e33, in C/m²": {"r²SCAN+rVV10": 0.15, "r²SCAN": 0.18, "PBEsol": 0.15, "LDA": 0.14, "HSE06": 0.17, "methods_agree_on_the_sign": "yes"}, "the wurtzite phase's d33 with its plane clamped, in pm/V": {"r²SCAN+rVV10": 0.8, "r²SCAN": 0.97, "PBEsol": 0.92, "LDA": 0.66, "HSE06": 0.97, "methods_agree_on_the_sign": "yes"}, "the wurtzite phase's thickness coupling kt², in %": {"r²SCAN+rVV10": 1.1, "r²SCAN": 1.4, "PBEsol": 1.1, "LDA": 0.6, "HSE06": 1.4, "methods_agree_on_the_sign": "yes"}, "the wurtzite phase's C33, in GPa": {"r²SCAN+rVV10": -1, "r²SCAN": -3, "PBEsol": -1, "LDA": 1, "HSE06": -3, "methods_agree_on_the_sign": "too close to tell"}}, "r²SCAN+rVV10_structure_of_the_wurtzite_phase": {"cell_A": [[9.787, 0.0, 0.0], [0.0, 11.302, 0.0], [0.0, 0.0, 9.916]], "fractional_positions": {"Al": "0.0024 0.0086 0.9999; 0.1652 0.2459 0.0028; 0.9992 0.1610 0.2525; 0.9961 0.0078 0.5057; 0.1529 0.2546 0.5018; 0.9953 0.1700 0.7532; 0.1592 0.4154 0.7549; 0.1667 0.9302 0.2556; 0.9883 0.4951 0.5060; 0.9971 0.6710 0.7431; 0.1599 0.9176 0.7467; 0.3343 0.1719 0.2622; 0.5049 0.4068 0.2605; 0.5111 0.2478 0.5012; 0.3382 0.4971 0.0073; 0.5051 0.7474 0.9966; 0.5143 0.9204 0.2584; 0.5132 0.7503 0.5072; 0.5072 0.9126 0.7468; 0.8347 0.2461 0.0002; 0.6734 0.1593 0.2581; 0.6765 0.9976 0.5051; 0.8327 0.2482 0.5054; 0.6754 0.1639 0.7487; 0.8311 0.4139 0.7518; 0.6592 0.4977 0.9983; 0.8474 0.9161 0.2610; 0.6746 0.5013 0.5070; 0.8284 0.7514 0.5036; 0.6744 0.6681 0.7526; 0.8411 0.9197 0.7473", "Sc": "0.1544 0.4181 0.2373; 0.9928 0.5042 0.9879; 0.1620 0.7557 0.0156; 0.1546 0.7536 0.4656; 0.3353 0.9986 0.0008; 0.5026 0.2526 0.9999; 0.3395 0.9992 0.4862; 0.3281 0.1657 0.7340; 0.5030 0.4184 0.7383; 0.3479 0.6725 0.2412; 0.3295 0.4945 0.4864; 0.3279 0.6717 0.7413; 0.6735 0.9983 0.9953; 0.8268 0.4125 0.2469; 0.8391 0.7533 0.9985; 0.6730 0.6658 0.2467", "B": "0.9507 0.6506 0.2766", "N": "0.0019 0.0019 0.1931; 0.1650 0.2356 0.1954; 0.9939 0.1680 0.4446; 0.1417 0.4134 0.4435; 0.0001 0.0078 0.6951; 0.1460 0.2584 0.6927; 0.0002 0.1717 0.9450; 0.1750 0.4113 0.9570; 0.9806 0.5377 0.2002; 0.1790 0.7699 0.2230; 0.9709 0.6528 0.4280; 0.1513 0.9341 0.4430; 0.9955 0.5014 0.7035; 0.1486 0.7583 0.6862; 0.0023 0.6704 0.9284; 0.1564 0.9259 0.9395; 0.3436 0.0064 0.2235; 0.5056 0.2432 0.2137; 0.3307 0.1867 0.4584; 0.5192 0.4108 0.4550; 0.3352 0.9834 0.6992; 0.5163 0.2406 0.6925; 0.3244 0.1717 0.9432; 0.4970 0.4264 0.9453; 0.3440 0.4858 0.2070; 0.5163 0.7690 0.1853; 0.3492 0.6748 0.4564; 0.5240 0.9093 0.4481; 0.3153 0.4939 0.6945; 0.5176 0.7514 0.6967; 0.3406 0.6612 0.9661; 0.5036 0.9037 0.9356; 0.6795 0.9969 0.2075; 0.8356 0.2351 0.1918; 0.6726 0.1613 0.4499; 0.8294 0.4114 0.4566; 0.6734 0.9989 0.6990; 0.8339 0.2503 0.6964; 0.6783 0.1705 0.9378; 0.8172 0.4082 0.9472; 0.6509 0.4913 0.1894; 0.8640 0.7482 0.2136; 0.6698 0.6641 0.4548; 0.8398 0.9164 0.4526; 0.6831 0.5087 0.6961; 0.8344 0.7540 0.6965; 0.6630 0.6593 0.9472; 0.8515 0.9246 0.9367"}}, "run_times": ["one phase's search with PET-MAD, and its r²SCAN+rVV10 relaxations in our DFT code, 2 runs (96 atoms): 316 to 364 s each on 8 vCPUs (AMD EPYC).", "r²SCAN+rVV10 relaxations and responses to fields and strains, for 1 phase, in our DFT code (96 atoms): 801 s on 16 vCPUs (AMD EPYC).", "the phases relaxed again in r²SCAN, in our DFT code, with steps from PET-MAD (96 atoms): 50 s on 8 vCPUs (AMD EPYC).", "r²SCAN relaxations and responses to fields and strains, for 1 phase, in our DFT code (96 atoms): 374 s on 16 vCPUs (AMD EPYC).", "the phases relaxed again in PBEsol, in our DFT code, with steps from PET-MAD (96 atoms): 49 s on 8 vCPUs (AMD EPYC).", "PBEsol relaxations and responses to fields and strains, for 1 phase, in our DFT code (96 atoms): 281 s on 16 vCPUs (AMD EPYC).", "the phases relaxed again in LDA, in our DFT code, with steps from PET-MAD (96 atoms): 43 s on 8 vCPUs (AMD EPYC).", "LDA relaxations and responses to fields and strains, for 1 phase, in our DFT code (96 atoms): 246 s on 16 vCPUs (AMD EPYC).", "HSE06 relaxations and responses to fields and strains, for 1 phase, in our DFT code (96 atoms): 127 s on one H200."]}